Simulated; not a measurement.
{"formula": "Ca2Zn(PO4)2·2H2O", "space_group": "P-1", "property": "Bader charges", "method": {"name": "r²SCAN, with Bader's analysis of the density", "program": "our DFT code", "known_error": "In our tests on over 100 crystals, our DFT code's and VASP's mean charges of an element differed by 0.01 e in the median, and by about 0.3 e at most, in perchlorates, where our DFT code's match a calculation with all the electrons."}, "notes": ["Sites are numbered by element in the order of the structure's list, and are given only where an element's atoms differ by 0.05 e or more.", "A Bader charge is not an oxidation state: in a salt it's usually smaller, and in an alloy it also counts how the atoms share the space.", "Our own script averages the atoms' charges, and gives any maximum of the density on a bond between two like atoms of a non-metal or metalloid to those atoms.", "The remaining notes are on the crystal's structure and ground state.", "The gap in r²SCAN is typically 20 to 30% too narrow, by our tests."], "values": {"mean_charges_e": {"Ca": 1.66, "Zn": 1.44, "H": 0.65, "P": 3.86, "O": -1.51}, "charges_of_unlike_sites_e": {"O1": -1.3, "O2": -1.56, "O3": -1.55, "O4": -1.57, "O5": -1.57}, "mean_basin_volumes_Å3": {"Ca": 11.8, "Zn": 8.8, "H": 1.2, "P": 2.8, "O": 14.2}}, "structure": {"cell": {"a": 5.474, "b": 5.721, "c": 6.75, "alpha": 107.24, "beta": 97.39, "gamma": 108.86}, "sites": [["Ca", "2i", 0.3486, 0.699, 0.2369], ["Zn", "1a", 0, 0, 0], ["H", "2i", 0.0821, 0.1691, 0.6859], ["H", "2i", 0.1458, 0.1255, 0.3969], ["P", "2i", 0.333, 0.6625, 0.7546], ["O", "2i", 0.0707, 0.9501, 0.278], ["O", "2i", 0.1015, 0.657, 0.8674], ["O", "2i", 0.2802, 0.3741, 0.6133], ["O", "2i", 0.3645, 0.8403, 0.6233], ["O", "2i", 0.4107, 0.2565, 0.0678]], "relaxed_in": "r²SCAN", "starting_structure": "a calculated one from the Materials Project"}, "ground_state": {"method": "r²SCAN", "program": "our DFT code", "energy_above_hull_meV_per_atom": 0, "magnetic_order": "none"}, "run_times": {"this_property": ["Our DFT code, r²SCAN single point with Bader charges (19 atoms, 210 k-points): 22 s on 16 vCPUs (Intel Xeon)."]}}